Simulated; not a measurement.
{"step": "Al(CH3)3Cl* + ScCl2* → Al(CH3)2Cl* + Sc(CH3)Cl2*", "face": "Al₃Sc(111)", "about": "Part of a network of reactions for the thermal atomic layer deposition of Al3Sc on itself. The slab was cut from the crystal at rev-vdW-DF2's lattice (a = 4.094 Å), and is 7.3 Å thick, with its lowest 50% of atoms held and Al and Sc outermost. In rev-vdW-DF2 it had the lowest surface energy of 9 endings of 5 low-index faces that aren't polar, each in its smallest cell, at chemical potentials midway between those of the film's equilibria with its two neighbouring solids. In rev-vdW-DF2's tests of this slab with Cl, CO and an adatom, a finer k-mesh than the energies' moved an energy of adsorption by up to 0.03 eV (2.3%), a wider cell (where the site was the same) by 0.04 eV (2.8%), and more held layers by 0.11 eV (7.6%), where the percentages are of those energies' mean size.", "method": "Plane-wave PAW DFT in our DFT code. rev-vdW-DF2 made the structures and vibrations, from starts that learned potentials proposed, and r²SCAN+rVV10, optB88-vdW and RPBE are single points on those structures. optB88-vdW is close kin to rev-vdW-DF2, so their agreement shows little, and RPBE has no dispersion, so it binds large fragments too weakly. A star marks what is adsorbed. Each fragment is alone in its cell on a clean face, where a film that grows is crowded and rough. Energies are electronic, with no zero-point energy unless they say so. The slab is Al48Sc16, with its lowest 32 atoms held, in a cell of 1.16 nm² by 27.5 Å, with a dipole correction. Its k-mesh is 2×2 shifted for structures and 3×3 shifted for energies, which are extrapolated from a Gaussian smearing of 0.2 eV. Each energy had a search for lower electronic states. rev-vdW-DF2's also tested for a magnet, and the other methods have spin only where it found one. Wavenumbers are with the slab held still, so by the reduced mass the stretch of a bond to one of its atoms is too low, by up to about half where that atom is much the lighter. Reactants and products are each at their lowest found, and apart, from runs that aren't among those timed here. For a metal complex that any cycle doses, a whole silane, H2, O2, O3 and N2O, that is only among the forms in which it lands from the gas. Atoms count as bonded within 1.22 times the sum of their covalent radii plus 0.1 Å, and hollows of different stacking aren't told apart.", "search": "The learned potential PET-MAD began 18 scans and 40 guesses with the bonds half made, and refined the lowest, which it also tried at 24 other places. Another learned potential climbed from 32 copies of the lowest tops. DFT tried 2 of the lowest paths, and a lower one may exist. Moves between sites and conformers are taken to be faster than the step. One calculator jumped between all these structures, which is the likely cause of any warning on its trajectory's energy.", "known_errors": ["Against 15 barriers of small molecules on Ru, Rh, Ir and NiAl, derived from measurements (three are those of functionals that match molecular beams, one of them RPBE), the mean absolute error was 0.41 eV (46% of the mean size) in rev-vdW-DF2, 0.50 (55%) in r²SCAN+rVV10, 0.35 (39%) in optB88-vdW and 0.16 (18%) in RPBE. On average rev-vdW-DF2 put the 7 from the gas 0.56 eV (77%) too low, the 5 splittings on the surface 0.29 eV (31%) too low and the 3 recombinations 0.28 eV (22%) too high. In rev-vdW-DF2, 29 differences between them of over 0.2 eV (0.87 on average) were 58% off, and 86% had the right sign. So rev-vdW-DF2 missed our pass mark (0.2 eV and 25%, with differences under 50% off and 85% right in sign). RPBE met it. Trends between faces are barely tested. No measured case had a halogen, a precursor or a large ligand, or was on Mo or a silicide.", "In all 26 whole reactions that were checked against tabulated enthalpies (of metal halides, carbonyls and RuO₄), all four methods put the way from the gaseous precursor to the film too far uphill, by a mean 1.6 to 1.9 eV a molecule (47% to 57% of the mean size). Their spread doesn't show this error, and how it's shared among the steps is unknown.", "A random 162 steps were searched again on PET-MAD alone, about three times as hard and from another seed. In rev-vdW-DF2 its top was over 0.1 eV lower (about 14% of a typical barrier) in 24, and that much higher in 11. Only 10 of the lower ones were converged saddles that lead to the products, and those were at most 0.5 eV lower.", "As a test of the program alone, VASP made r²SCAN+rVV10 single points on the same structures for 1099 steps of smaller fragments without spin. Its barriers differed from our DFT code's by a mean 0.004 eV (0.6% of their mean size), and by at most 0.03."], "outcome": "The top is a saddle that was converged on DFT's forces, with a negative curvature along its mode. DFT relaxations from its two sides gave the structures before and after it. Those could stop at 0.05 eV/Å, so either may be a shelf and no true minimum. It's the highest point of a path of several stages, not all of which DFT followed.", "top_above_the_reactants_eV": {"rev-vdW-DF2": 0.18, "r²SCAN+rVV10": 0.18, "optB88-vdW": 0.13, "RPBE": 0.2, "range": "0.07 eV, 41% of their mean size (0.05 eV without RPBE)"}, "reaction_energy_eV": {"rev-vdW-DF2": -0.67, "r²SCAN+rVV10": -0.72, "optB88-vdW": -0.66, "RPBE": -0.54, "range": "0.18 eV, 28% of their mean size (0.06 eV without RPBE)", "signs": "agree"}, "rates": {"about": "By transition-state theory, at kT/h over the highest in free energy of the top and the two sides, with no tunnelling, diffusion or count of equivalent paths. Where two fragments meet, a constant is per site, and is to be multiplied by both coverages. The adsorbate's atoms vibrate harmonically on a rigid slab, with imaginary modes and those under 50 cm⁻¹ raised to that, which understates the entropy of what is loosely bound.", "°C": [200, 300, 400], "forward": {"rev-vdW-DF2_zero_point_change_to_the_top_eV": -0.02, "rev-vdW-DF2_prefactor_over_the_top_at_300_°C_per_s": "2.2e+12", "log10_rate_constant_per_s": {"rev-vdW-DF2": [10.7, 11.0, 11.2], "r²SCAN+rVV10": [10.6, 10.9, 11.2], "optB88-vdW": [11.2, 11.4, 11.5], "RPBE": [10.4, 10.7, 11.0], "range": [0.8, 0.7, 0.5], "range_without_RPBE": [0.6, 0.5, 0.3]}}, "backward": {"rev-vdW-DF2_zero_point_change_to_the_top_eV": 0.0, "rev-vdW-DF2_prefactor_over_the_top_at_300_°C_per_s": "1.3e+13", "log10_rate_constant_per_s": {"rev-vdW-DF2": [4.1, 5.7, 6.8], "r²SCAN+rVV10": [3.5, 5.2, 6.4], "optB88-vdW": [4.7, 6.2, 7.3], "RPBE": [5.2, 6.6, 7.6], "range": [1.7, 1.4, 1.2], "range_without_RPBE": [1.2, 1.0, 0.9]}}}, "in_rev-vdW-DF2": {"apart": {"Al(CH3)3Cl*": "Cl to 1 Al and 1 Sc", "ScCl2*": "Sc to 3 Al and 2 Sc; Cl to 1 Sc (×2)", "Al(CH3)2Cl*": "Al to 2 Al and 1 Sc; Cl to 1 Sc", "Sc(CH3)Cl2*": "Sc to 3 Al and 1 Sc; C to 1 Sc; Cl to 1 Sc (×2)"}, "along_the_path": {"before": {"eV_against_the_top_on_the_structures_mesh": -0.43, "parting_Al1–C2_Å": 2.07, "forming_C2–Sc15_Å": 2.55, "bonded": "Cl to 1 Sc (×3); Sc to 3 Al and 1 Sc"}, "top": {"eV_against_the_top_on_the_structures_mesh": 0.0, "parting_Al1–C2_Å": 3.0, "forming_C2–Sc15_Å": 2.29, "bonded": "Cl to 1 Sc (×3); Sc to 3 Al and 1 Sc"}, "after": {"eV_against_the_top_on_the_structures_mesh": -0.74, "parting_Al1–C2_Å": 4.14, "forming_C2–Sc15_Å": 2.28, "bonded": "Al to 1 Al and 1 Sc; C to 1 Sc; H to 1 Sc; Cl to 1 Sc (×3); Sc to 3 Al and 1 Sc"}}, "at_the_top": {"bonds_to_the_slab_Å": {"Cl14–Sc(s)": [2.64], "Sc15–Al(s)": [2.86, 2.87, 2.94], "Sc15–Sc(s)": [3.66], "Cl16–Sc(s)": [2.63], "Cl17–Sc(s)": [2.59]}, "own_bonds_Å": {"Al1–C6": 1.95, "Al1–C10": 1.95, "Al1–Cl14": 2.27, "C2–Sc15": 2.29, "Sc15–Cl16": 2.51, "Sc15–Cl17": 2.5}, "bader_charge_e": -0.6, "bader_charges_e": {"Al1": 2.21, "C2": -0.49, "C6": -0.74, "C10": -0.73, "Cl14": -0.84, "Sc15": 1.57, "Cl16": -0.74, "Cl17": -0.73}, "work_function_eV": {"clean": 4.43, "with_it": 4.3}, "d_band_centre_of_the_bonded_atoms_when_clean_eV": 1.95, "largest_move_of_a_slab_atom_Å": 0.36, "wavenumbers_cm-1": "70i 33 44 53 61 62 69 72 86 99 110 123 132 144 150 153 160 163 190 194 243 264 284 318 392 485 549 568 589 640 683 707 710 990 1179 1187 1313 1379 1385 1390 1397 1404 2817 2922 2931 2934 2960 2990 3006 3011 3017", "structure_Å": "Al1 0.00 0.00 3.70; C2 -2.38 -1.65 2.91; H3 -2.47 -1.72 4.01; H4 -2.03 -0.64 2.62; H5 -1.63 -2.40 2.58; C6 1.14 -1.58 3.78; H7 2.12 -1.31 4.21; H8 1.34 -2.01 2.79; H9 0.69 -2.36 4.41; C10 -1.20 0.88 4.95; H11 -0.65 1.62 5.55; H12 -2.01 1.42 4.43; H13 -1.67 0.16 5.64; Cl14 1.09 1.69 2.64; Sc15 -4.47 -1.40 2.03; Cl16 -6.51 -2.75 2.64; Cl17 -4.64 1.02 2.59; Sc(s) 1.32 1.76 0.01; Sc(s) -4.45 1.70 0.09; Al(s) -4.39 -3.34 -0.18; Al(s) -6.00 -0.67 -0.28; Al(s) -2.88 -0.69 -0.23; Sc(s) -7.24 -3.19 0.15"}}, "notes": ["Al(CH3)2Cl* is taken as it lands from the gas, with no full bond from its Al to the slab. A form with one may be much lower, and may be the one in which it lands on another face."], "run_times": ["a search for a fragment's poses with the learned potential PET-MAD (78 atoms): 803 s on 16 vCPUs (AMD EPYC).", "a search for a step's saddles with the learned potential PET-MAD (81 atoms): 2,637 s on 16 vCPUs (AMD EPYC).", "rev-vdW-DF2 search for a saddle and its ends in our DFT code, with the learned potential PET-MAD choosing the steps (81 atoms): 1,284 s on 16 vCPUs (AMD EPYC).", "rev-vdW-DF2 relaxation of a slab in our DFT code (64 atoms): 17 s on 16 vCPUs (AMD EPYC).", "rev-vdW-DF2 single point on a slab in our DFT code, with a search for lower electronic states, 3 runs (64 to 81 atoms): 16 to 286 s each on 16 vCPUs (AMD EPYC).", "r²SCAN+rVV10 single point on a slab in our DFT code, with a search for lower electronic states, 2 runs (64 to 81 atoms): 87 to 145 s each on 16 vCPUs (AMD EPYC).", "optB88-vdW single point on a slab in our DFT code, with a search for lower electronic states, 2 runs (64 to 81 atoms): 23 to 63 s each on 16 vCPUs (AMD EPYC).", "RPBE single point on a slab in our DFT code, with a search for lower electronic states, 2 runs (64 to 81 atoms): 19 to 26 s each on 16 vCPUs (AMD EPYC).", "searches for saddles and their ends with a learned potential, and not DFT (81 atoms): 36 s on one shared H100.", "rev-vdW-DF2 force constants of an adsorbate by finite differences in our DFT code, 3 runs (81 atoms): 403 to 677 s each on 16 vCPUs (AMD EPYC)."]}